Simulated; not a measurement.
{"formula": "Li5La5Si4N12", "space_group": "P-4b2", "property": "point defect", "of": {"defect": "Si on Li's site", "site": ["Li", "2c", 0, 0.5, 0]}, "method": {"name": "HSE06 supercell at one k-point, with the atoms held where r²SCAN left them after a search in PBEsol, and corrected for its size", "program": "VASP 6.6.1, with our DFT code for the band gap and the permittivities, and pydefect 0.10.1 for the correction"}, "notes": ["Charges from +3 to +1 were calculated, in a supercell of 104 atoms whose images lie 11.2 Å apart. There, at one mean-value k-point, away from Γ, VASP relaxed twelve defect structures with PBEsol, and then, with r²SCAN, the best at each charge that the defect held. A relaxation stops, often at its first step in the second functional, once it is predicted to gain under 4 meV more in the first or 8 meV in the second, and that gain is counted. One that runs out of steps may have up to 50 meV left. The size correction (after Kumagai and Oba) uses a static permittivity of 17.3 to 18.5 by axis. Of two sites it is on the one that is lowest at a charge of +3, by 0.93 eV in PBEsol. Its other charges were started only there, and on another site its levels may differ.", "Only the nearest neighbours are listed, so longer bonds may be left out.", "The remaining notes are on the crystal's structure and ground state.", "The gap in r²SCAN is typically 20 to 30% too narrow, by our tests."], "caution": "Some of these results are doubtful; see the notes after them.", "values": {"host_band_gap_eV": 3.54, "stable_charges": null, "transition_levels": [{"charges": "+3/+1", "above_valence_band_eV": null, "below_conduction_band_eV": null}, {"charges": "+1/0", "above_valence_band_eV": null, "below_conduction_band_eV": null}]}, "structure": {"cell": {"a": 11.043, "c": 5.586}, "sites": [["Li", "2c", 0, 0.5, 0], ["Li", "8i", 0.1153, 0.293, 0.1443], ["La", "2d", 0, 0.5, 0.5], ["La", "8i", 0.1178, 0.8773, 0.2672], ["Si", "8i", 0.1105, 0.7323, 0.7628], ["N", "4g", 0.2128, 0.7128, 0], ["N", "4h", 0.1722, 0.6722, 0.5], ["N", "8i", 0.0301, 0.3325, 0.8051], ["N", "8i", 0.1062, 0.8909, 0.734]], "relaxed_in": "r²SCAN", "starting_structure": "a calculated one from the Materials Project"}, "ground_state": {"method": "r²SCAN", "program": "our DFT code", "energy_above_hull_meV_per_atom": 0, "magnetic_order": "none"}, "notes_on_the_results": {"notes": ["VASP then ran HSE06 on two of the defect's structures and on the perfect cell, with the atoms held. Those are the states that were stable in r²SCAN or might become so, and the hybrid hasn't tested any other charge. The valence-band top is the perfect cell's highest level, moved by r²SCAN's step from its k-point to the true top, and the gap of 3.5 eV is HSE06's by our DFT code.", "The study in r²SCAN has these doubts. No charge more negative than +1 was calculated. The defect may rearrange again to take more carriers, so which of those are stable isn't known. The hybrid ran only on its structures, so a level beside a charge of 0 isn't settled here either.", "As the Fermi level rises through the gap, the defect's charge seems to go from +3 to +1, then 0. (+3/+1) isn't settled: at a charge of +2, no state was found that holds its electron, but with a calculated band mass of 1.4 free-electron masses that would be bound too tightly for a hydrogen-like model. Whatever that state's energy, the charges +3 and +1 cross 2.93 eV above the valence-band top and 0.61 eV below the conduction-band bottom. The charge of +1 may not be stable at all, since the state at a charge of +2 may lie lower. (+1/0) is shallow: no supercell had that charge, and a hydrogen-like model with a calculated band mass of 1.4 free-electron masses binds it by roughly 0.061 eV. No negative state was found to be stable in the gap.", "Counting from the valence-band top, the study from r²SCAN's energies, in the same gap, has (+3/+1) unsettled at 2.92 eV; (+1/0) shallow, about 0.061 eV from the conduction-band bottom by a hydrogen-like model. Not all of that study's levels are settled.", "At a charge of +3, it has 4 N at 1.78 Å, where Li had 4 N at 2.17 Å. At a charge of +1, it has 3 N at 1.79 to 1.88 Å, where Li had 4 N at 2.17 Å (of which 1 N is now 2.90 Å away), and lies 0.5 Å off the site.", "Much of the conduction-band bottom lies on La, whose 4f levels r²SCAN misplaces, so the defect's levels are less sure than usual. No run was made at a charge of 0, so a deeper state there isn't ruled out. No run was made at a negative charge, since the search stops where PBEsol shows no level of the defect's own for more electrons, so such a state isn't ruled out.", "HSE06 often makes so wide a gap too narrow, by a few tenths of an eV or, in the widest, by over 2 eV, so levels may lie further from one edge or both than is given, and one just inside the true gap may be missed."], "on_the_method": {"known_error": "This sort of defect wasn't checked systematically, but donors' levels deeper than 0.1 eV were 0.3 eV from measured ones on average, and anion vacancies' 0.5 eV."}}, "run_times": {"this_property": ["Our DFT code, r²SCAN single point (52 atoms, 12 k-points): 20 s on 4 vCPUs (Intel Xeon).", "Our DFT code, HSE06 single point with band energies (52 atoms, 12 k-points, bands at 2 k-points): 3.7 min on 32 vCPUs (Intel Xeon).", "Our DFT code, r²SCAN single point with band energies (52 atoms, 32 k-points, bands at 4 k-points): 20 s on 16 vCPUs (Intel Xeon).", "Our DFT code, r²SCAN DFPT Γ-point phonons, permittivity and Born charges with their ground state (52 atoms, 24 k-points, further k-points of its own for the field's response): 1.8 min on 16 vCPUs (AMD EPYC).", "pydefect, finite-size charge corrections, 16 runs: 2 to 3 s each on 4 vCPUs (AMD EPYC), summing to 38 s.", "Its runs, timed or not, include those on the perfect crystal, and the semilocal search for the defect's structures."]}}